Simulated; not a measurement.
{"material": "amorphous Ta₀.₉Nb₀.₁O₂.₅ on Si", "family": "amorphous insulators on silicon, germanium and other cubic channels", "design": {"channel": "Si", "host": "Ta", "guest": "Nb", "share": 0.1, "nitrogen": 0}, "what": "one periodic stack of amorphous Ta₀.₉Nb₀.₁O₂.₅ and Si(001), with two interfaces", "formula": "Nb3Ta27O91Si88", "method": "A stack is periodic, with two abrupt interfaces on Si(001), and has no native oxide, interlayer, hydrogen or fixed charge. The insulator has just enough extra anions to take the electrons of the faces' cut bonds. The insulator was melted and quenched between the faces by the learned potential PET-MAD, with every mass set to 25 u, under restraints that keep the channel whole, its back bonds free of anions, the anions apart and the film unpolarised. Then r²SCAN relaxed it for up to about eight steps at one k-point, with the channel's inner planes held, and lined up the two sides by the potentials at their atoms. The insulator's edges are medians over 6 cells of the glass alone, which PET-MAD quenched and r²SCAN relaxed. They are from PBE0 with 1/ε∞ of exact exchange, in one snapshot of PET-MAD's zero-point and 300 K vibrations. The channel's edges are HSE06's at r²SCAN's lattice, with the valence edge raised as spin–orbit coupling raises r²SCAN's. The code is our DFT code, but for the channel's lattice and spin–orbit shift and the glass's ε∞, which are VASP's.", "check_against_measurements": {"summary": "This method failed its check, against internal photoemission from one group on 12 channels and photoemission from seven groups on silicon. Between channels, a change in the insulator's conduction edge over the channel's valence edge was 0.68 eV off (root mean square), where 0.5 was allowed and predicting no change gives 0.70. A change of insulator was 0.69 eV off for electrons, against 0.64, and 0.87 for holes, against 0.92. Without silica, both were about twice as far off as predicting no change. Against internal photoemission, the conduction edges of insulators other than silica lay 0.5 eV too low on silicon, on average, and 0.5 eV too high on germanium. Barriers for holes were 0.7 eV too high on average, and Al₂O₃'s and HfO₂'s on silicon 0.9 to 2.3 eV too high. Nine of the alloy channels weren't compared, SiGe among them. The channel's gap, which the barrier for electrons subtracts, is unchecked, as are the density, the permittivity and the bonds.", "properties": {}}, "caveats": ["The potential feels no long-range field, and it sets where the ions near the interface end up, and so the interface's dipole. Melting eight pairs again in r²SCAN moved their mean barriers by up to 0.7 eV, and the standard errors leave that out.", "A stack has a gap if r²SCAN gives it over 0.3 eV at its one k-point. The others are averaged in, and the mean is unsound if they are the majority.", "By our own rule, a cell is partly crystallised if its cations' strongest Bragg peak is over half a perfect crystal's. Glassy ones have 0.15 to 0.4 of it, and some lie between.", "The hybrid's gaps of these glasses can miss those of real films by about 2 eV either way. Silica's is 9.9 eV against a measured 8.9 (Afanas'ev and Stesmans, 2000)."], "against_photoemission": "This very pair wasn't compared. In the check's Ta₂O₅ on Si, the barrier for holes is 0.53 eV above one group's measured value. This design may miss by another amount.", "this_stack": {"electron_barrier_ev": 0.487, "hole_barrier_ev": 3.846, "r2scan_gap_at_one_k_point_ev": 0.729}, "mean_of_all_stacks": {"electron_barrier_ev": 0.449, "hole_barrier_ev": 3.884, "percent_with_a_gap": 70.0}, "partly_crystallised": false, "strongest_bragg_peak_of_the_cations": 0.218, "mean_atom_of_the_channel_faces": {"bonds_to_insulator_anions": 2.062, "bonds_to_insulator_cations": 0.0, "bonds_along_the_face": 0.0, "share_with_under_four_bonds": 0.0}, "largest_force_left_ev_angstrom": 1.027, "quench_ps": 13.8, "structure_from_learned_potential": {"lattice_angstrom": [[10.88, 0.0, 0.0], [0.0, 10.88, 0.0], [0.0, 0.0, 30.733]], "sites_fractional": [["Si", 0.986, 0.0171, 0.4452], ["Si", 0.3054, 0.2961, 0.4478], ["Si", 0.9638, 0.4813, 0.4499], ["Si", 0.2762, 0.7722, 0.4362], ["Si", 0.4826, 0.9838, 0.4374], ["Si", 0.7582, 0.2763, 0.4385], ["Si", 0.4999, 0.5048, 0.4306], ["Si", 0.704, 0.7066, 0.4433], ["Si", 0.1289, 0.3814, 0.4079], ["Si", 0.3774, 0.1373, 0.3991], ["Si", 0.1154, 0.8815, 0.4019], ["Si", 0.3702, 0.629, 0.3913], ["Si", 0.6283, 0.3792, 0.3911], ["Si", 0.8732, 0.1348, 0.3967], ["Si", 0.6284, 0.8708, 0.3985], ["Si", 0.8677, 0.6213, 0.401], ["Si", 0.0082, 0.2568, 0.3564], ["Si", 0.2464, 0.0048, 0.3563], ["Si", 0.9969, 0.7502, 0.3568], ["Si", 0.2419, 0.4962, 0.3545], ["Si", 0.5011, 0.2495, 0.352], ["Si", 0.7522, 0.0001, 0.3547], ["Si", 0.5032, 0.7538, 0.3518], ["Si", 0.755, 0.5045, 0.3514], ["Si", 0.125, 0.125, 0.3098], ["Si", 0.375, 0.375, 0.3098], ["Si", 0.125, 0.625, 0.3098], ["Si", 0.375, 0.875, 0.3098], ["Si", 0.625, 0.125, 0.3098], ["Si", 0.875, 0.375, 0.3098], ["Si", 0.625, 0.625, 0.3098], ["Si", 0.875, 0.875, 0.3098], ["Si", 0.0, 0.0, 0.2655], ["Si", 0.25, 0.25, 0.2655], ["Si", 0.0, 0.5, 0.2655], ["Si", 0.25, 0.75, 0.2655], ["Si", 0.5, 0.0, 0.2655], ["Si", 0.75, 0.25, 0.2655], ["Si", 0.5, 0.5, 0.2655], ["Si", 0.75, 0.75, 0.2655], ["Si", 0.125, 0.375, 0.2213], ["Si", 0.375, 0.125, 0.2213], ["Si", 0.125, 0.875, 0.2213], ["Si", 0.375, 0.625, 0.2213], ["Si", 0.625, 0.375, 0.2213], ["Si", 0.875, 0.125, 0.2213], ["Si", 0.625, 0.875, 0.2213], ["Si", 0.875, 0.625, 0.2213], ["Si", 0.0, 0.25, 0.177], ["Si", 0.25, 0.0, 0.177], ["Si", 0.0, 0.75, 0.177], ["Si", 0.25, 0.5, 0.177], ["Si", 0.5, 0.25, 0.177], ["Si", 0.75, 0.0, 0.177], ["Si", 0.5, 0.75, 0.177], ["Si", 0.75, 0.5, 0.177], ["Si", 0.125, 0.125, 0.1328], ["Si", 0.375, 0.375, 0.1328], ["Si", 0.125, 0.625, 0.1328], ["Si", 0.375, 0.875, 0.1328], ["Si", 0.625, 0.125, 0.1328], ["Si", 0.875, 0.375, 0.1328], ["Si", 0.625, 0.625, 0.1328], ["Si", 0.875, 0.875, 0.1328], ["Si", 0.003, 0.001, 0.0884], ["Si", 0.2476, 0.2483, 0.0875], ["Si", 0.0036, 0.5002, 0.0884], ["Si", 0.2507, 0.7454, 0.0871], ["Si", 0.5062, 0.9928, 0.0887], ["Si", 0.7497, 0.2481, 0.0894], ["Si", 0.4978, 0.5037, 0.0881], ["Si", 0.7486, 0.7492, 0.0868], ["Si", 0.1332, 0.3851, 0.0435], ["Si", 0.3795, 0.1151, 0.0468], ["Si", 0.1392, 0.8856, 0.0459], ["Si", 0.3713, 0.6173, 0.0391], ["Si", 0.6273, 0.3778, 0.0471], ["Si", 0.8767, 0.1291, 0.0445], ["Si", 0.6222, 0.8705, 0.0398], ["Si", 0.8833, 0.6297, 0.0438], ["Si", 0.9777, 0.2858, 0.0038], ["Si", 0.2998, 0.9977, 0.9888], ["Si", 0.9954, 0.7817, 0.0033], ["Si", 0.3137, 0.4675, 0.9834], ["Si", 0.4894, 0.2589, 0.0067], ["Si", 0.7769, 0.9798, 0.0008], ["Si", 0.4703, 0.7671, 0.994], ["Si", 0.7701, 0.4841, 0.0039], ["Ta", 0.7802, 0.0698, 0.7743], ["Ta", 0.1954, 0.9621, 0.6342], ["O", 0.6529, 0.673, 0.8825], ["O", 0.3699, 0.2147, 0.7776], ["O", 0.5966, 0.6025, 0.4548], ["O", 0.024, 0.2299, 0.9568], ["O", 0.115, 0.9338, 0.8959], ["O", 0.2591, 0.8514, 0.59], ["O", 0.0116, 0.3584, 0.871], ["O", 0.4057, 0.7836, 0.7026], ["O", 0.1935, 0.0807, 0.5876], ["Ta", 0.5706, 0.5496, 0.9193], ["O", 0.0395, 0.019, 0.655], ["O", 0.2824, 0.4153, 0.8529], ["O", 0.8811, 0.9581, 0.7425], ["O", 0.5145, 0.732, 0.9439], ["O", 0.3618, 0.3282, 0.9921], ["O", 0.0312, 0.849, 0.5236], ["O", 0.249, 0.9674, 0.5136], ["O", 0.3487, 0.8419, 0.8762], ["O", 0.3844, 0.0499, 0.9442], ["O", 0.6978, 0.0904, 0.6358], ["Ta", 0.0295, 0.7821, 0.8944], ["O", 0.7573, 0.4828, 0.7422], ["O", 0.5945, 0.4048, 0.889], ["Ta", 0.6806, 0.5431, 0.6904], ["O", 0.8707, 0.842, 0.8924], ["Nb", 0.9558, 0.3424, 0.8111], ["O", 0.6562, 0.9292, 0.7472], ["O", 0.8719, 0.3836, 0.9871], ["O", 0.0889, 0.6054, 0.8848], ["O", 0.0549, 0.2401, 0.5485], ["Ta", 0.4034, 0.5258, 0.8108], ["O", 0.2531, 0.7213, 0.4854], ["O", 0.1398, 0.6448, 0.5578], ["Ta", 0.3767, 0.1303, 0.7192], ["O", 0.8679, 0.7163, 0.563], ["O", 0.986, 0.5429, 0.4981], ["Ta", 0.6742, 0.2217, 0.672], ["O", 0.9522, 0.5221, 0.8072], ["O", 0.0545, 0.6268, 0.7202], ["O", 0.3524, 0.8577, 0.9859], ["O", 0.1415, 0.801, 0.6596], ["O", 0.7612, 0.1745, 0.7188], ["O", 0.4576, 0.6485, 0.7762], ["O", 0.6266, 0.7198, 0.7247], ["Ta", 0.1287, 0.6288, 0.6633], ["O", 0.4238, 0.5101, 0.9489], ["O", 0.5032, 0.5116, 0.7031], ["O", 0.6681, 0.2227, 0.4751], ["O", 0.8865, 0.8805, 0.9906], ["O", 0.904, 0.1816, 0.7928], ["O", 0.2816, 0.2366, 0.4968], ["Nb", 0.2368, 0.8831, 0.8329], ["O", 0.9956, 0.3871, 0.7451], ["O", 0.9043, 0.9723, 0.5805], ["O", 0.5082, 0.2113, 0.6914], ["O", 0.5925, 0.6443, 0.642], ["O", 0.6987, 0.9529, 0.5418], ["O", 0.1769, 0.4563, 0.6838], ["Ta", 0.9071, 0.2714, 0.5753], ["O", 0.137, 0.2863, 0.8007], ["O", 0.548, 0.8294, 0.8183], ["O", 0.6392, 0.1727, 0.7944], ["Ta", 0.1812, 0.1217, 0.5256], ["O", 0.0946, 0.7855, 0.8335], ["O", 0.5199, 0.4034, 0.8069], ["O", 0.6946, 0.5366, 0.9615], ["O", 0.5577, 0.2155, 0.9608], ["O", 0.7593, 0.7513, 0.4895], ["O", 0.8752, 0.9607, 0.4753], ["O", 0.3811, 0.8758, 0.4411], ["O", 0.7031, 0.3921, 0.6585], ["O", 0.1663, 0.0377, 0.9688], ["O", 0.7383, 0.023, 0.9516], ["O", 0.2228, 0.2217, 0.714], ["Ta", 0.0902, 0.1099, 0.9202], ["O", 0.8114, 0.881, 0.6643], ["Ta", 0.6297, 0.1135, 0.524], ["O", 0.4369, 0.9939, 0.7467], ["O", 0.3195, 0.832, 0.7857], ["Ta", 0.7822, 0.8195, 0.7218], ["Ta", 0.4424, 0.6442, 0.6707], ["O", 0.0132, 0.5802, 0.6238], ["Ta", 0.1899, 0.8052, 0.5351], ["O", 0.8834, 0.4401, 0.5715], ["Nb", 0.875, 0.0195, 0.635], ["Ta", 0.8401, 0.8668, 0.5265], ["Ta", 0.6319, 0.2922, 0.8389], ["Ta", 0.2818, 0.2204, 0.8295], ["O", 0.2751, 0.4757, 0.7692], ["O", 0.8635, 0.3703, 0.4583], ["O", 0.1976, 0.2103, 0.8902], ["Ta", 0.5227, 0.788, 0.8763], ["O", 0.1959, 0.4547, 0.9487], ["O", 0.4361, 0.6148, 0.8642], ["O", 0.3134, 0.0298, 0.6717], ["O", 0.5209, 0.0266, 0.4853], ["O", 0.4431, 0.1955, 0.8664], ["O", 0.7718, 0.9852, 0.8289], ["O", 0.7886, 0.1905, 0.5463], ["Ta", 0.1469, 0.4495, 0.8908], ["Ta", 0.976, 0.5887, 0.5594], ["O", 0.0456, 0.7416, 0.9542], ["O", 0.0711, 0.1002, 0.4778], ["Ta", 0.4976, 0.8243, 0.7572], ["O", 0.9315, 0.0908, 0.892], ["O", 0.5278, 0.1775, 0.5612], ["Ta", 0.9111, 0.5735, 0.7504], ["O", 0.8562, 0.7278, 0.7691], ["O", 0.4072, 0.4064, 0.4564], ["O", 0.2285, 0.057, 0.824], ["O", 0.8951, 0.2106, 0.6323], ["O", 0.784, 0.3578, 0.8292], ["Ta", 0.1698, 0.3745, 0.7355], ["O", 0.8235, 0.6501, 0.6906], ["Ta", 0.5174, 0.112, 0.9141], ["O", 0.2986, 0.6128, 0.6404], ["O", 0.6803, 0.1631, 0.8826], ["O", 0.5851, 0.9503, 0.8951], ["Ta", 0.7838, 0.0051, 0.8899]]}, "structure_after_r2scan": {"lattice_angstrom": [[10.88, 0.0, 0.0], [0.0, 10.88, 0.0], [0.0, 0.0, 30.733]], "sites_fractional": [["Si", 0.9885, 0.0142, 0.4447], ["Si", 0.305, 0.2967, 0.4469], ["Si", 0.9652, 0.4782, 0.4483], ["Si", 0.2836, 0.7748, 0.4365], ["Si", 0.4845, 0.9892, 0.443], ["Si", 0.7571, 0.277, 0.4398], ["Si", 0.4987, 0.5039, 0.4306], ["Si", 0.7024, 0.7023, 0.4429], ["Si", 0.1294, 0.381, 0.4075], ["Si", 0.3803, 0.1363, 0.4007], ["Si", 0.1211, 0.8823, 0.4026], ["Si", 0.3721, 0.6304, 0.3911], ["Si", 0.6279, 0.3778, 0.3919], ["Si", 0.872, 0.1343, 0.398], ["Si", 0.6279, 0.8746, 0.4017], ["Si", 0.8676, 0.6205, 0.4011], ["Si", 0.007, 0.2557, 0.3564], ["Si", 0.2494, 0.0058, 0.3563], ["Si", 0.9984, 0.7511, 0.357], ["Si", 0.243, 0.4972, 0.3542], ["Si", 0.5013, 0.2486, 0.3522], ["Si", 0.7517, 0.9993, 0.3553], ["Si", 0.5055, 0.7568, 0.3525], ["Si", 0.7542, 0.5032, 0.3514], ["Si", 0.125, 0.125, 0.3098], ["Si", 0.375, 0.375, 0.3098], ["Si", 0.125, 0.625, 0.3098], ["Si", 0.375, 0.875, 0.3098], ["Si", 0.625, 0.125, 0.3098], ["Si", 0.875, 0.375, 0.3098], ["Si", 0.625, 0.625, 0.3098], ["Si", 0.875, 0.875, 0.3098], ["Si", 0.0, 0.0, 0.2655], ["Si", 0.25, 0.25, 0.2655], ["Si", 0.0, 0.5, 0.2655], ["Si", 0.25, 0.75, 0.2655], ["Si", 0.5, 0.0, 0.2655], ["Si", 0.75, 0.25, 0.2655], ["Si", 0.5, 0.5, 0.2655], ["Si", 0.75, 0.75, 0.2655], ["Si", 0.125, 0.375, 0.2213], ["Si", 0.375, 0.125, 0.2213], ["Si", 0.125, 0.875, 0.2213], ["Si", 0.375, 0.625, 0.2213], ["Si", 0.625, 0.375, 0.2213], ["Si", 0.875, 0.125, 0.2213], ["Si", 0.625, 0.875, 0.2213], ["Si", 0.875, 0.625, 0.2213], ["Si", 0.0, 0.25, 0.177], ["Si", 0.25, 0.0, 0.177], ["Si", 0.0, 0.75, 0.177], ["Si", 0.25, 0.5, 0.177], ["Si", 0.5, 0.25, 0.177], ["Si", 0.75, 0.0, 0.177], ["Si", 0.5, 0.75, 0.177], ["Si", 0.75, 0.5, 0.177], ["Si", 0.125, 0.125, 0.1328], ["Si", 0.375, 0.375, 0.1328], ["Si", 0.125, 0.625, 0.1328], ["Si", 0.375, 0.875, 0.1328], ["Si", 0.625, 0.125, 0.1328], ["Si", 0.875, 0.375, 0.1328], ["Si", 0.625, 0.625, 0.1328], ["Si", 0.875, 0.875, 0.1328], ["Si", 0.0023, 0.9996, 0.0892], ["Si", 0.2468, 0.2506, 0.0887], ["Si", 0.0068, 0.4963, 0.088], ["Si", 0.2571, 0.737, 0.0885], ["Si", 0.5095, 0.9915, 0.0895], ["Si", 0.7533, 0.2442, 0.0889], ["Si", 0.5021, 0.5001, 0.087], ["Si", 0.7493, 0.7487, 0.0862], ["Si", 0.1396, 0.3849, 0.0412], ["Si", 0.3769, 0.1145, 0.051], ["Si", 0.1268, 0.8633, 0.0496], ["Si", 0.3797, 0.6195, 0.038], ["Si", 0.6268, 0.367, 0.0455], ["Si", 0.8841, 0.1277, 0.0431], ["Si", 0.6273, 0.8756, 0.0382], ["Si", 0.8787, 0.6187, 0.044], ["Si", 0.9883, 0.2796, 0.0015], ["Si", 0.2675, 0.9736, 0.0099], ["Si", 0.9873, 0.7661, 0.0032], ["Si", 0.3107, 0.4649, 0.9868], ["Si", 0.4839, 0.2465, 0.0065], ["Si", 0.7861, 0.981, 0.9992], ["Si", 0.4728, 0.7758, 0.9945], ["Si", 0.7731, 0.4704, 0.0033], ["Ta", 0.785, 0.085, 0.7695], ["Ta", 0.2039, 0.9547, 0.6313], ["O", 0.6591, 0.6759, 0.8854], ["O", 0.3635, 0.2312, 0.7719], ["O", 0.5943, 0.6003, 0.4557], ["O", 0.0479, 0.2275, 0.9551], ["O", 0.1344, 0.9303, 0.9011], ["O", 0.2701, 0.8465, 0.5866], ["O", 0.0196, 0.3764, 0.8684], ["O", 0.41, 0.7977, 0.704], ["O", 0.2084, 0.0739, 0.5861], ["Ta", 0.5711, 0.5483, 0.9209], ["O", 0.0489, 0.0171, 0.6515], ["O", 0.2988, 0.4258, 0.8498], ["O", 0.8756, 0.9743, 0.7311], ["O", 0.5131, 0.7348, 0.9444], ["O", 0.3639, 0.3233, 0.9899], ["O", 0.0337, 0.839, 0.5221], ["O", 0.2427, 0.9644, 0.5114], ["O", 0.3545, 0.8319, 0.8747], ["O", 0.3566, 0.0655, 0.9205], ["O", 0.7017, 0.0272, 0.644], ["Ta", 0.0402, 0.7855, 0.8952], ["O", 0.7698, 0.4577, 0.7369], ["O", 0.598, 0.4044, 0.8897], ["Ta", 0.6865, 0.5092, 0.6845], ["O", 0.8867, 0.8576, 0.8908], ["Nb", 0.9604, 0.3569, 0.81], ["O", 0.6646, 0.9358, 0.7501], ["O", 0.8788, 0.3753, 0.9851], ["O", 0.1103, 0.6122, 0.8828], ["O", 0.0652, 0.2357, 0.5564], ["Ta", 0.4172, 0.5333, 0.809], ["O", 0.2571, 0.7129, 0.4845], ["O", 0.1432, 0.642, 0.5592], ["Ta", 0.3798, 0.1336, 0.7129], ["O", 0.8745, 0.7036, 0.5624], ["O", 0.9944, 0.5381, 0.4968], ["Ta", 0.6732, 0.1924, 0.6572], ["O", 0.9372, 0.5288, 0.8034], ["O", 0.055, 0.6309, 0.7135], ["O", 0.3647, 0.8795, 0.9864], ["O", 0.1426, 0.7915, 0.6526], ["O", 0.7378, 0.1797, 0.7111], ["O", 0.4603, 0.6615, 0.7739], ["O", 0.6238, 0.7367, 0.7221], ["Ta", 0.1397, 0.6191, 0.6595], ["O", 0.4273, 0.5083, 0.9508], ["O", 0.5209, 0.5014, 0.7073], ["O", 0.6667, 0.2303, 0.4786], ["O", 0.885, 0.8703, 0.9917], ["O", 0.908, 0.2031, 0.7827], ["O", 0.2801, 0.2358, 0.4962], ["Nb", 0.2445, 0.8917, 0.8343], ["O", 0.0151, 0.4025, 0.7439], ["O", 0.9072, 0.951, 0.5803], ["O", 0.5035, 0.2016, 0.6783], ["O", 0.5972, 0.632, 0.6446], ["O", 0.7078, 0.9521, 0.5379], ["O", 0.1898, 0.4561, 0.6859], ["Ta", 0.9065, 0.2589, 0.5731], ["O", 0.1429, 0.2956, 0.8002], ["O", 0.555, 0.836, 0.819], ["O", 0.6478, 0.1823, 0.792], ["Ta", 0.1816, 0.1198, 0.5247], ["O", 0.1009, 0.8, 0.8335], ["O", 0.5378, 0.4157, 0.8053], ["O", 0.6975, 0.5297, 0.9619], ["O", 0.5504, 0.1846, 0.963], ["O", 0.7584, 0.7386, 0.4905], ["O", 0.8801, 0.9427, 0.472], ["O", 0.39, 0.8742, 0.4477], ["O", 0.7037, 0.3728, 0.6489], ["O", 0.1784, 0.0455, 0.9756], ["O", 0.7714, 0.0295, 0.9486], ["O", 0.2227, 0.2175, 0.7083], ["Ta", 0.1362, 0.1126, 0.9217], ["O", 0.8431, 0.8393, 0.6616], ["Ta", 0.6455, 0.1149, 0.5265], ["O", 0.4481, 0.0121, 0.7464], ["O", 0.3255, 0.8522, 0.7855], ["Ta", 0.7839, 0.8206, 0.7202], ["Ta", 0.4598, 0.6479, 0.6797], ["O", 0.0254, 0.5529, 0.622], ["Ta", 0.1942, 0.798, 0.5332], ["O", 0.8825, 0.4274, 0.5682], ["Nb", 0.8815, 0.9898, 0.636], ["Ta", 0.8465, 0.8544, 0.5241], ["Ta", 0.6373, 0.2957, 0.839], ["Ta", 0.2945, 0.2324, 0.8284], ["O", 0.2889, 0.481, 0.7676], ["O", 0.8636, 0.3703, 0.4593], ["O", 0.2112, 0.2445, 0.8894], ["Ta", 0.5325, 0.7906, 0.8775], ["O", 0.2005, 0.4619, 0.9482], ["O", 0.4503, 0.6148, 0.8634], ["O", 0.3188, 0.0187, 0.6706], ["O", 0.5155, 0.0414, 0.4918], ["O", 0.4599, 0.2094, 0.8587], ["O", 0.8011, 0.0087, 0.8254], ["O", 0.8233, 0.1686, 0.5337], ["Ta", 0.1639, 0.4526, 0.8896], ["Ta", 0.9815, 0.5761, 0.5581], ["O", 0.0425, 0.7318, 0.9544], ["O", 0.0598, 0.1006, 0.4812], ["Ta", 0.5037, 0.8418, 0.758], ["O", 0.9704, 0.0983, 0.891], ["O", 0.5973, 0.1804, 0.5779], ["Ta", 0.9128, 0.5679, 0.7423], ["O", 0.865, 0.7295, 0.763], ["O", 0.4059, 0.407, 0.4573], ["O", 0.2386, 0.0697, 0.8305], ["O", 0.8591, 0.1868, 0.6274], ["O", 0.7943, 0.3556, 0.8328], ["Ta", 0.1885, 0.3683, 0.7369], ["O", 0.8189, 0.629, 0.6888], ["Ta", 0.5112, 0.1083, 0.91], ["O", 0.32, 0.6132, 0.6475], ["O", 0.6894, 0.1638, 0.8808], ["O", 0.5866, 0.9511, 0.8979], ["Ta", 0.8168, 0.0287, 0.888]]}, "definitions": "The barrier for holes is the channel's valence edge less the insulator's, and that for electrons is the insulator's conduction edge less the channel's. By our own rule, the glass's valence edge passes over one filled level for every 20 anions, which in oxides usually puts it 0.2 to 0.7 eV under the highest, and with nitrogen can put it further. Its conduction edge passes over up to as many empty levels that are spread over fewer than ten atoms.", "run_times": ["r²SCAN and HSE06 on the channel's crystal in our DFT code (8 atoms): 26 s on 16 vCPUs (Intel Xeon).", "melt, quench and vibrations of the glass with PET-MAD, 6 runs (98 atoms): 965 to 2,458 s each on 4 vCPUs (AMD EPYC, Intel Xeon).", "r²SCAN relaxation of the glass in our DFT code, 6 runs (98 atoms): 195 to 579 s each on 16 vCPUs (AMD EPYC, Intel Xeon).", "levels of the glass in our DFT code, once with HSE06 and twice with dielectric-dependent PBE0, 6 runs (98 atoms): 255 to 442 s each on 16 vCPUs (AMD EPYC, Intel Xeon).", "melt and quench of the insulator on the channel with PET-MAD, 10 runs (209 atoms): 498 to 1,234 s each on 16 vCPUs (AMD EPYC, Intel Xeon).", "r²SCAN relaxation of the stack in our DFT code, 10 runs (209 atoms): 103 to 604 s each on 16 vCPUs (AMD EPYC, Intel Xeon)."]}